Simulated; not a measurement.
{"step": "Si2Cl6* → SiCl2SiCl3* + Cl*", "face": "C54-TiSi₂(111)", "about": "Part of a network of reactions for the thermal atomic layer deposition of TiSi2 on itself. The slab was cut from the crystal at rev-vdW-DF2's lattice (a = 4.805, b = 8.267, c = 8.541 Å), and is 6.9 Å thick, with its lowest 42% of atoms held and Si outermost. In rev-vdW-DF2 it had the lowest surface energy of 26 endings of 9 low-index faces that aren't polar, each in its smallest cell, at chemical potentials midway between those of the film's equilibria with its two neighbouring solids. In rev-vdW-DF2's tests of this slab with Cl, CO and an adatom, a finer k-mesh than the energies' moved an energy of adsorption by up to 0.01 eV (1.1%), a wider cell (where the site was the same) by 0.006 eV (0.5%), and more held layers by 0.04 eV (3.5%), where the percentages are of those energies' mean size. The film is taken to be this form of the crystal, though it may grow in another, or be amorphous.", "method": "Plane-wave PAW DFT in our DFT code. rev-vdW-DF2 made the structures and vibrations, from starts that learned potentials proposed, and r²SCAN+rVV10, optB88-vdW and RPBE are single points on those structures. optB88-vdW is close kin to rev-vdW-DF2, so their agreement shows little, and RPBE has no dispersion, so it binds large fragments too weakly. A star marks what is adsorbed. Each fragment is alone in its cell on a clean face, where a film that grows is crowded and rough. Energies are electronic, with no zero-point energy unless they say so. The slab is Ti24Si48, with its lowest 30 atoms held, in a cell of 1.36 nm² by 25 Å, with a dipole correction. Its k-mesh is 2×2 shifted for structures and 3×3 for energies, which are extrapolated from a Gaussian smearing of 0.2 eV. Each energy had a search for lower electronic states. rev-vdW-DF2's also tested for a magnet, and the other methods have spin only where it found one. Wavenumbers are with the slab held still, so by the reduced mass the stretch of a bond to one of its atoms is too low, by up to about half where that atom is much the lighter. Reactants and products are each at their lowest found, and apart, from runs that aren't among those timed here. For a metal complex that any cycle doses, a whole silane, H2, O2, O3 and N2O, that is only among the forms in which it lands from the gas. Free molecules and solids were relaxed in rev-vdW-DF2 too, in cells and meshes of their own, and each method has one cutoff for them and the slab. Atoms count as bonded within 1.22 times the sum of their covalent radii plus 0.1 Å, and hollows of different stacking aren't told apart.", "search": "The learned potential PET-MAD began 18 scans and 40 guesses with the bonds half made, and refined the lowest, which it also tried at 24 other places. Another learned potential climbed from 32 copies of the lowest tops. DFT tried 4 of the lowest paths, and a lower one may exist. Moves between sites and conformers are taken to be faster than the step. One calculator jumped between all these structures, which is the likely cause of any warning on its trajectory's energy.", "known_errors": ["Against 15 barriers of small molecules on Ru, Rh, Ir and NiAl, derived from measurements (three are those of functionals that match molecular beams, one of them RPBE), the mean absolute error was 0.41 eV (46% of the mean size) in rev-vdW-DF2, 0.50 (55%) in r²SCAN+rVV10, 0.35 (39%) in optB88-vdW and 0.16 (18%) in RPBE. On average rev-vdW-DF2 put the 7 from the gas 0.56 eV (77%) too low, the 5 splittings on the surface 0.29 eV (31%) too low and the 3 recombinations 0.28 eV (22%) too high. In rev-vdW-DF2, 29 differences between them of over 0.2 eV (0.87 on average) were 58% off, and 86% had the right sign. So rev-vdW-DF2 missed our pass mark (0.2 eV and 25%, with differences under 50% off and 85% right in sign). RPBE met it. Trends between faces are barely tested. No measured case had a halogen, a precursor or a large ligand, or was on Mo or a silicide.", "A random 162 steps were searched again on PET-MAD alone, about three times as hard and from another seed. In rev-vdW-DF2 its top was over 0.1 eV lower (about 14% of a typical barrier) in 24, and that much higher in 11. Only 10 of the lower ones were converged saddles that lead to the products, and those were at most 0.5 eV lower.", "As a test of the program alone, VASP made r²SCAN+rVV10 single points on the same structures for 1099 steps of smaller fragments without spin. Its barriers differed from our DFT code's by a mean 0.004 eV (0.6% of their mean size), and by at most 0.03."], "outcome": "The top is a saddle that was converged on DFT's forces, with a negative curvature along its mode. DFT relaxations from its two sides gave the structures before and after it. Those could stop at 0.05 eV/Å, so either may be a shelf and no true minimum.", "top_above_the_reactants_eV": {"rev-vdW-DF2": 0.41, "r²SCAN+rVV10": 0.56, "optB88-vdW": 0.47, "RPBE": 0.89, "range": "0.48 eV, 82% of their mean size (0.15 eV without RPBE)"}, "top_above_the_free_molecule_eV": {"rev-vdW-DF2": -0.08, "r²SCAN+rVV10": 0.06, "optB88-vdW": -0.18, "RPBE": 1.27, "range": "1.45 eV, 365% of their mean size (0.24 eV without RPBE)", "signs": "differ"}, "reaction_energy_eV": {"rev-vdW-DF2": -0.95, "r²SCAN+rVV10": -0.83, "optB88-vdW": -0.84, "RPBE": -0.32, "range": "0.63 eV, 86% of their mean size (0.12 eV without RPBE)", "signs": "agree"}, "rates": {"about": "By transition-state theory, at kT/h over the highest in free energy of the top and the two sides, with no tunnelling, diffusion or count of equivalent paths. Where two fragments meet, a constant is per site, and is to be multiplied by both coverages. The adsorbate's atoms vibrate harmonically on a rigid slab, with imaginary modes and those under 50 cm⁻¹ raised to that, which understates the entropy of what is loosely bound.", "°C": [200, 300, 400], "forward": {"rev-vdW-DF2_zero_point_change_to_the_top_eV": -0.03, "rev-vdW-DF2_prefactor_over_the_top_at_300_°C_per_s": "1.7e+12", "log10_rate_constant_per_s": {"rev-vdW-DF2": [8.1, 8.9, 9.4], "r²SCAN+rVV10": [6.6, 7.6, 8.3], "optB88-vdW": [7.6, 8.4, 9.0], "RPBE": [3.1, 4.7, 5.9], "range": [5.0, 4.2, 3.5], "range_without_RPBE": [1.5, 1.3, 1.1]}}, "backward": {"rev-vdW-DF2_zero_point_change_to_the_top_eV": 0.0, "rev-vdW-DF2_prefactor_over_the_top_at_300_°C_per_s": "2.2e+12", "log10_rate_constant_per_s": {"rev-vdW-DF2": [-2.2, 0.3, 2.1], "r²SCAN+rVV10": [-2.4, 0.2, 2.0], "optB88-vdW": [-1.6, 0.8, 2.5], "RPBE": [-0.5, 1.7, 3.3], "range": [1.9, 1.5, 1.3], "range_without_RPBE": [0.8, 0.6, 0.5]}}, "from_the_gas": {"about": "Of an ideal gas that is trapped at every collision, and then either leaves or takes this step, on 15 sites a nm².", "collisions_per_site_and_s_at_10_Pa": [4900.0, 4500.0, 4100.0], "log10_chance_per_collision": {"rev-vdW-DF2": [-4.3, -4.3, -4.2], "r²SCAN+rVV10": [-5.8, -5.5, -5.2], "optB88-vdW": [-3.2, -3.4, -3.4], "RPBE": [-18.6, -16.1, -14.2], "range": [15.4, 12.7, 10.8], "range_without_RPBE": [2.6, 2.1, 1.8]}}}, "in_rev-vdW-DF2": {"apart": {"Si2Cl6*": "no bond to the slab", "Cl*": "Cl to 1 Si and 1 Ti", "SiCl2SiCl3*": "Si to 1 Si and 1 Ti"}, "along_the_path": {"before": {"eV_against_the_top_on_the_structures_mesh": -0.39, "parting_Si5–Cl7_Å": 2.05, "bonded": "no bond to the slab"}, "top": {"eV_against_the_top_on_the_structures_mesh": 0.0, "parting_Si5–Cl7_Å": 2.34, "bonded": "Si to 1 Si; Cl to 1 Ti"}, "after": {"eV_against_the_top_on_the_structures_mesh": -0.86, "parting_Si5–Cl7_Å": 3.95, "bonded": "Si to 1 Si; Cl to 1 Si and 1 Ti"}}, "at_the_top": {"bonds_to_the_slab_Å": {"Si5–Si(s)": [2.67], "Cl7–Ti(s)": [2.57]}, "own_bonds_Å": {"Cl1–Si2": 2.08, "Si2–Cl3": 2.07, "Si2–Cl4": 2.05, "Si2–Si5": 2.38, "Si5–Cl6": 2.11, "Si5–Cl7": 2.34, "Si5–Cl8": 2.11}, "bader_charge_e": -0.54, "bader_charges_e": {"Cl1": -0.74, "Si2": 2.03, "Cl3": -0.74, "Cl4": -0.71, "Si5": 1.7, "Cl6": -0.71, "Cl7": -0.65, "Cl8": -0.72}, "work_function_eV": {"clean": 4.68, "with_it": 5.27}, "d_band_centre_of_the_bonded_atoms_when_clean_eV": 1.13, "largest_move_of_a_slab_atom_Å": 0.14, "wavenumbers_cm-1": "42i 16 23 34 44 61 64 72 84 103 122 130 161 169 180 211 227 242 341 435 459 516 531 566", "structure_Å": "Cl1 0.00 0.00 2.74; Si2 1.95 0.29 3.40; Cl3 2.68 2.02 2.53; Cl4 1.89 0.61 5.42; Si5 3.20 -1.60 2.69; Cl6 3.07 -2.67 4.51; Cl7 2.02 -3.36 1.70; Cl8 5.28 -1.26 2.68; Si(s) 3.11 -0.98 0.09; Ti(s) 1.86 -3.18 -0.86"}}, "notes": ["Si2Cl6* is taken as it lands from the gas, with no full bond from its Si to the slab. A form with one may be much lower, and may be the one in which it lands on another face.", "In RPBE the reactant lies above the free molecule at this structure, so that method's rates here mean little."], "run_times": ["a search for a fragment's poses with the learned potential PET-MAD (80 atoms): 564 s on 16 vCPUs (AMD EPYC).", "a search for a step's saddles with the learned potential PET-MAD (80 atoms): 1,390 s on 16 vCPUs (AMD EPYC).", "rev-vdW-DF2 search for a saddle and its ends in our DFT code, with the learned potential PET-MAD choosing the steps, 2 runs (80 atoms): 553 to 1,143 s each on 16 vCPUs (AMD EPYC).", "rev-vdW-DF2 relaxation of a slab in our DFT code (72 atoms): 25 s on 16 vCPUs (AMD EPYC).", "rev-vdW-DF2 single point on a slab in our DFT code, with a search for lower electronic states, 3 runs (72 to 80 atoms): 14 to 344 s each on 16 vCPUs (AMD EPYC).", "r²SCAN+rVV10 single point on a slab in our DFT code, with a search for lower electronic states, 2 runs (72 to 80 atoms): 85 to 155 s each on 16 vCPUs (AMD EPYC).", "optB88-vdW single point on a slab in our DFT code, with a search for lower electronic states, 2 runs (72 to 80 atoms): 27 to 53 s each on 16 vCPUs (AMD EPYC).", "RPBE single point on a slab in our DFT code, with a search for lower electronic states, 2 runs (72 to 80 atoms): 19 to 38 s each on 16 vCPUs (AMD EPYC).", "searches for saddles and their ends with a learned potential, and not DFT (80 atoms): 14 s on one shared H100.", "rev-vdW-DF2 force constants of an adsorbate by finite differences in our DFT code, 2 runs (80 atoms): 285 to 326 s each on 16 vCPUs (AMD EPYC)."]}